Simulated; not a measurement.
{"formula": "La3ZnAlS7", "space_group": "P6_3", "property": "point defect", "of": {"defect": "Zn on Al's site"}, "method": {"name": "HSE06 supercell at one k-point, with the atoms held where r²SCAN left them after a search in PBEsol, and corrected for its size", "program": "VASP 6.6.1, with our DFT code for the band gap and the permittivities, and pydefect 0.10.1 for the correction"}, "notes": ["Charges from +1 to −1 were calculated, in a supercell of 48 atoms whose images lie 10.3 Å apart. There, at one mean-value k-point, away from Γ, VASP relaxed twelve defect structures with PBEsol, and then, with r²SCAN, the best at each charge that the defect held. A relaxation stops, often at its first step in the second functional, once it is predicted to gain under 4 meV more in the first or 8 meV in the second, and that gain is counted. One that runs out of steps may have up to 50 meV left. The size correction (after Kumagai and Oba) uses a static permittivity of 14.9 to 16.4 by axis.", "This Zn has no valence electron left to give once the defect's charge is −1, so at +1 the further holes are on the host's atoms. Only the nearest neighbours are listed, so longer bonds may be left out.", "The remaining notes are on the crystal's structure and ground state.", "The gap in r²SCAN is typically 20 to 30% too narrow, by our tests."], "caution": "Some of these results are doubtful; see the notes after them.", "values": {"host_band_gap_eV": 3.31, "stable_charges": [1, -1], "transition_levels": [{"charges": "+1/-1", "above_valence_band_eV": 0.59, "below_conduction_band_eV": 2.72}]}, "structure": {"cell": {"a": 10.277, "c": 6.118}, "sites": [["La", "6c", 0.1377, 0.3752, 0], ["Zn", "2a", 0, 0, 0.0635], ["Al", "2b", "1/3", "2/3", 0.4189], ["S", "2b", "1/3", "2/3", 0.7827], ["S", "6c", 0.0927, 0.2486, 0.5334], ["S", "6c", 0.1037, 0.5831, 0.2723]], "relaxed_in": "r²SCAN", "starting_structure": "a calculated one from the Materials Project"}, "ground_state": {"method": "r²SCAN", "program": "our DFT code", "energy_above_hull_meV_per_atom": 7, "magnetic_order": "none"}, "notes_on_the_results": {"notes": ["VASP then ran HSE06 on four of the defect's structures and on the perfect cell, with the atoms held. Those are the states that were stable in r²SCAN or might become so, and the hybrid hasn't tested any other charge. The valence-band top is the perfect cell's highest level, moved by r²SCAN's step from its k-point to the true top, and the gap of 3.3 eV is HSE06's by our DFT code.", "As the Fermi level rises through the gap, the defect's charge goes from +1 to −1. (+1/−1) lies 0.59 eV above the valence-band top and 2.72 eV below the conduction-band bottom. It takes more than one electron at once (negative U), and there the charge 0 lies 0.28 eV higher.", "Counting from the valence-band top, the study from r²SCAN's energies, in the same gap, has (+1/−1) at 0.51 eV.", "At a charge of −1, it has 4 S at 2.28 to 2.34 Å, where Al had 4 S at 2.23 to 2.25 Å. At a charge of +1, it has 3 S at 2.23 to 2.26 Å, where Al had 4 S at 2.23 to 2.25 Å (of which 1 S is now 2.84 Å away), and lies 0.8 Å off the site, and one S atom has moved 1.3 Å off its site, and two S have formed a bond of 2.10 Å.", "Much of the conduction-band bottom lies on La, whose 4f levels r²SCAN misplaces, so the defect's levels are less sure than usual.", "HSE06 often makes so wide a gap too narrow, by a few tenths of an eV or, in the widest, by over 2 eV, so levels may lie further from one edge or both than is given, and one just inside the true gap may be missed.", "The remaining notes are on the crystal's structure and ground state.", "The crystal's relaxation moved far from the starting structure."], "on_the_method": {"known_error": "This sort of defect wasn't checked systematically, but donors' levels deeper than 0.1 eV were 0.3 eV from measured ones on average, and anion vacancies' 0.5 eV."}}, "run_times": {"this_property": ["Our DFT code, r²SCAN single point (24 atoms, 36 k-points): 20 s on 4 vCPUs (AMD EPYC).", "Our DFT code, HSE06 single point with band energies (24 atoms, 36 k-points, bands at 4 k-points): 4.5 min on 32 vCPUs (AMD EPYC).", "Our DFT code, r²SCAN single point with band energies (24 atoms, 45 k-points, bands at 4 k-points): 27 s on 4 vCPUs (AMD EPYC).", "Our DFT code, r²SCAN DFPT Γ-point phonons, permittivity and Born charges with their ground state (24 atoms, 45 k-points, further k-points of its own for the field's response): 2.3 min on 16 vCPUs (AMD EPYC).", "pydefect, finite-size charge corrections, 19 runs: 2 to 5 s each on 4 vCPUs, summing to 58 s.", "Its runs, timed or not, include those on the perfect crystal, and the semilocal search for the defect's structures."]}}